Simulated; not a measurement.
{"formula": "TiPt", "space_group": "Pm-3m", "property": "relaxed structure and formation energy", "method": {"name": "r²SCAN", "program": "dft", "known_error": "On alloys and other crystals with few anions or none in our tests, it missed measured formation enthalpies by 0.05 eV per atom and volumes by 1.5% on average."}, "notes": ["A learned potential took the relaxation's first steps, and DFT finished it. No distortion of lower symmetry was looked for, except any that an order of spins or orbitals brings, so the crystal may be unstable against one.", "The values with spin–orbit coupling rest on a further run, with no atom moved. All the others leave it out.", "The hull is built from a list of measured and predicted phases of these elements, in the same method. Most of those were relaxed by a learned potential and then loosely by DFT, which in a few left the potential's cell as it was.", "In our tests the cohesive energies of 22 transition metals missed by 0.4 eV per atom on average, and a compound carries its elements' errors in proportion.", "The states at the Fermi level are averaged over about 0.1 eV.", "The formation energy is relative to ω-Ti (lower in r²SCAN than its usual form) and fcc Pt.", "A real form can lie above another if it is made at high pressure or temperature. DFT can also misrank two forms, as r²SCAN puts rutile above anatase, and hcp Co above bcc."], "caution": "Some of these results are doubtful; see the notes after them.", "structure": {"cell": {"a": 3.161}, "sites": [["Ti", "1a", 0, 0, 0], ["Pt", "1b", 0.5, 0.5, 0.5]], "relaxed_in": "r²SCAN", "before_relaxation": {"source": "a calculated one from the Materials Project", "space_group": "Pm-3m", "cell": {"a": 3.179}, "sites": [["Ti", "1a", 0, 0, 0], ["Pt", "1b", 0.5, 0.5, 0.5]]}}, "values": {"formation_energy_eV_per_atom": -0.833, "energy_above_hull_meV_per_atom": 172, "cohesive_energy_eV_per_atom": 6.02, "band_gap_eV": 0.0, "states_at_fermi_level_per_eV_per_atom": 1.24, "unenhanced_sommerfeld_coefficient_mJ_per_K2_per_mol_of_atoms": 2.93, "density_g_per_cm3": 12.77, "volume_Å3_per_atom": 15.8, "magnetic_order": "none", "formation_energy_with_spin_orbit_eV_per_atom": -0.825, "band_gap_with_spin_orbit_eV": 0.0, "states_at_fermi_level_with_spin_orbit_per_eV_per_atom": 1.22, "dimensions_of_bonding": 3, "is_polar": false, "nearest_neighbours_Å": {"Ti–Pt": 2.74}, "neighbours": {"Ti": "8 Pt at 2.74 Å and 6 Ti at 3.16 Å", "Pt": "8 Ti at 2.74 Å and 6 Pt at 3.16 Å"}, "lowest_mixture_of_other_formulas": [{"formula": "Ti5Pt3", "space_group": "P-4m2", "share_of_atoms": 0.5, "formation_energy_eV_per_atom": -0.866, "structure_is_by_analogy": true}, {"formula": "Ti3Pt5", "space_group": "Ibam", "share_of_atoms": 0.5, "formation_energy_eV_per_atom": -1.021, "structure_is_from": "the Materials Project"}], "energy_above_that_mixture_meV_per_atom": 110}, "measured": ["The measured melting point is 2103 K (quoted by Biggs et al., 2004).", "Measured: volume 16.26 Å³/atom (diffraction)."], "notes_on_the_results": {"notes": ["In a separate calculation of its elastic constants at 0 K, a strain lowered the structure's energy, so it came out mechanically unstable. These values are for it undistorted.", "The crystal lies 172 meV per atom above another structure of this formula, one built by analogy in space group P2_1/m. That structure has a formation energy of −1.005 eV per atom and 15.5 Å³ per atom, and is listed with 4 atoms in its primitive cell. On its own mesh of k-points, that structure's gap is zero in r²SCAN (a full calculation may find another magnetic order).", "The relaxed crystal is itself among the listed phases, one from the Materials Project, and the Materials Project or the COD lists a sample in its space group.", "No lower state came from starting with parallel or opposed spins."]}, "run_times": {"relaxation_and_ground_state": ["r²SCAN single point, 13 runs: from 1 s (2 atoms, 13×13×13 k-mesh, light settings) to 43 s (4 atoms, 1,024 k-points, spin-polarised, light settings) on 4 vCPUs, summing to 3.0 min.", "r²SCAN relaxation, 3 runs (2 atoms, 4 steps): from 11 s (6,912 k-points) to 22 s (2,916 k-points, spin-polarised) on 4 vCPUs, summing to 50 s.", "r²SCAN single point with band energies (2 atoms, 1,372 k-points, bands at 231 k-points): 2 s on 4 vCPUs (Intel Xeon 6975P-C).", "r²SCAN single point with density of states (2 atoms, 4,394 k-points): 4 s on 4 vCPUs (AMD EPYC).", "r²SCAN+SOC single point with density of states (2 atoms, 4,394 k-points): 22 s on 4 vCPUs (AMD EPYC).", "Together these used 17 vCPU-minutes."]}}